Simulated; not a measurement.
{"formula": "NaSb", "space_group": "P2_1/c", "property": "an insulator's gap by self-consistent GW, the same whatever the starting functional", "method": {"name": "QSGW, starting from the crystal as relaxed in r²SCAN+rVV10", "program": "VASP 6.6.1; our DFT code", "as_run": ["QSGW, by VASP on top of our DFT code's G₀W₀, on the structure that r²SCAN+rVV10 relaxed in our DFT code, without spin–orbit coupling or phonons. Starting from HSE06, the levels and orbitals are iterated in both G and the screening."], "by_quantity": ["band gap, least direct gap: QSGW"], "in_general": "Quasiparticle self-consistent GW iterates the levels and orbitals until they reproduce themselves, so it doesn't depend on the starting functional. Its screening lacks the attraction between electrons and holes and is too weak, so its gaps were 0.55 eV wider than measured ones on average over 154 crystals (Großmann and colleagues, 2025). Spin–orbit coupling and phonons, which both narrow gaps, are left out. Our DFT code calculates the first step and VASP the further cycles. Our own scripts extrapolate the first step in plane waves and k-points, add the cycles' change, corrected for their coarse mesh, and interpolate onto denser bands."}, "notes": ["QSGW, by VASP on top of our DFT code's G₀W₀, on the structure that r²SCAN+rVV10 relaxed in our DFT code, without spin–orbit coupling or phonons. Starting from HSE06, the levels and orbitals are iterated in both G and the screening."], "values": {"band_gap_by_QSGW_in_eV": 1.29, "least_direct_gap_by_QSGW_in_eV": 1.49}, "structure": {"cell": {"a": 6.731, "b": 6.299, "c": 12.37, "beta": 117.12}, "sites": [["Na", "4e", 0.23, 0.0999, 0.3263], ["Na", "4e", 0.233, 0.6625, 0.5404], ["Sb", "4e", 0.2911, 0.1617, 0.6036], ["Sb", "4e", 0.3049, 0.598, 0.2966]], "relaxed_in": "r²SCAN+rVV10", "starting_structure": "a measured one from the Crystallography Open Database"}, "notes_on_the_results": {"notes": ["Band gap by QSGW: 1.29 eV, indirect, from a point near k = (0.5, 0.4, 0) to a point near k = (0.26, 0, −0.06). The least direct gap is 1.49 eV, at a point near k = (0.5, 0.4, 0). Here k is in the reciprocal axes of the conventional cell.", "Between the two edge states HSE06 gives a gap of 0.92 eV, one step of GW from it gives 1.19 and QSGW gives 1.29.", "Spin–orbit coupling changes r²SCAN's gap by under 0.02 eV, which isn't included."], "on_the_method": {"caveats": ["The numerical error is about ±0.10 eV, its largest part from the first step's extrapolations."], "uncertainty_of_the_calculation": {"band gap": "0.1 eV"}}}, "run_times": {"this_calculation": ["Our DFT code, G₀W₀@HSE06 quasiparticle energies with their ground state (16 atoms, 4 k-points, 1,156 bands, 100 eV screening cutoff): 3.3 min on 4 vCPUs (AMD EPYC).", "Our DFT code, G₀W₀@HSE06 quasiparticle energies with their ground state (16 atoms, 16 k-points, 1,156 bands, 100 eV screening cutoff): 78 s on 60 vCPUs (AMD EPYC).", "Our DFT code, G₀W₀@r²SCAN quasiparticle energies with their ground state, 2 runs (16 atoms, 2 k-points): 51 s (1,156 bands, 100 eV screening cutoff) and 89 s (1,260 bands, 105 eV screening cutoff) on 4 vCPUs (Intel Xeon).", "Our DFT code, G₀W₀@r²SCAN quasiparticle energies with their ground state (16 atoms, 2 k-points, 2,367 bands, 165 eV screening cutoff): 28 s on 16 vCPUs (AMD EPYC).", "Our DFT code, G₀W₀@r²SCAN quasiparticle energies with their ground state (16 atoms, 2 k-points, 4,564 bands, 260 eV screening cutoff): 3.0 min on 60 vCPUs (AMD EPYC).", "Our DFT code, r²SCAN+rVV10 single point with band energies (16 atoms, 48 k-points, bands at 3 k-points): 20 s on 4 vCPUs (Intel Xeon 6975P-C).", "Our DFT code, r²SCAN single point, 2 runs (16 atoms): 22 s (24 k-points) and 28 s (90 k-points) on 4 vCPUs.", "Our DFT code, r²SCAN single point with band energies, 5 runs (16 atoms, 48 k-points): from 12 s (bands at 10 k-points) to 1.9 min (bands at 65 k-points) on 4 vCPUs, summing to 4.6 min.", "Our DFT code, r²SCAN+SOC single point with band energies (16 atoms, 36 k-points, with a search for the band edges over many further k-points): 3 s on one H100 GPU."]}}